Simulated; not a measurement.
{"material": "amorphous La₀.₆Hf₀.₄O₁.₇ on Si₃Ge", "family": "amorphous insulators on silicon, germanium and other cubic channels", "design": {"channel": "Si3Ge", "host": "La", "guest": "Hf", "share": 0.4, "nitrogen": 0}, "what": "one periodic stack of amorphous La₀.₆Hf₀.₄O₁.₇ and Si₃Ge(001), with two interfaces", "formula": "Hf16La24Ge24O84Si64", "method": "A stack is periodic, with two abrupt interfaces on Si₃Ge(001), and has no native oxide, interlayer, hydrogen or fixed charge. The insulator has just enough extra anions to take the electrons of the faces' cut bonds. The channel is an unstrained, ordered cell of eight atoms, and not a random alloy. The insulator was melted and quenched between the faces by the learned potential PET-MAD, with every mass set to 25 u, under restraints that keep the channel whole, its back bonds free of anions, the anions apart and the film unpolarised. Then r²SCAN relaxed it for up to about eight steps at one k-point, with the channel's inner planes held, and lined up the two sides by the potentials at their atoms. The insulator's edges are medians over 6 cells of the glass alone, which PET-MAD quenched and r²SCAN relaxed. They are from PBE0 with 1/ε∞ of exact exchange, in one snapshot of PET-MAD's zero-point and 300 K vibrations. The channel's edges are HSE06's at r²SCAN's lattice, with the valence edge raised as spin–orbit coupling raises r²SCAN's. The code is our DFT code, but for the channel's lattice and spin–orbit shift and the glass's ε∞, which are VASP's.", "check_against_measurements": {"summary": "This method failed its check, against internal photoemission from one group on 12 channels and photoemission from seven groups on silicon. Between channels, a change in the insulator's conduction edge over the channel's valence edge was 0.68 eV off (root mean square), where 0.5 was allowed and predicting no change gives 0.70. A change of insulator was 0.69 eV off for electrons, against 0.64, and 0.87 for holes, against 0.92. Without silica, both were about twice as far off as predicting no change. Against internal photoemission, the conduction edges of insulators other than silica lay 0.5 eV too low on silicon, on average, and 0.5 eV too high on germanium. Barriers for holes were 0.7 eV too high on average, and Al₂O₃'s and HfO₂'s on silicon 0.9 to 2.3 eV too high. Nine of the alloy channels weren't compared, SiGe among them. The channel's gap, which the barrier for electrons subtracts, is unchecked, as are the density, the permittivity and the bonds.", "properties": {}}, "caveats": ["The potential feels no long-range field, and it sets where the ions near the interface end up, and so the interface's dipole. Melting eight pairs again in r²SCAN moved their mean barriers by up to 0.7 eV, and the standard errors leave that out.", "A stack has a gap if r²SCAN gives it over 0.3 eV at its one k-point. The others are averaged in, and the mean is unsound if they are the majority.", "By our own rule, a cell is partly crystallised if its cations' strongest Bragg peak is over half a perfect crystal's. Glassy ones have 0.15 to 0.4 of it, and some lie between.", "The hybrid's gaps of these glasses can miss those of real films by about 2 eV either way. Silica's is 9.9 eV against a measured 8.9 (Afanas'ev and Stesmans, 2000)."], "against_photoemission": "This very pair wasn't compared. In the check's AlLaO₃ on Si, the insulator's conduction edge over the channel's valence edge is within 0.1 eV of one group's measured value, and the barrier for holes is 0.36 eV above what follows from that group's gap of the insulator. In the check's LaLuO₃ on Si, the insulator's conduction edge over the channel's valence edge is 0.12 eV below one group's measured value, and the barrier for holes is 0.21 eV above what follows from that group's gap of the insulator. In the check's LaScO₃ on Si, the insulator's conduction edge over the channel's valence edge is 0.18 eV below one group's measured value, and the barrier for holes is within 0.1 eV of what follows from that group's gap of the insulator. This design may miss by another amount.", "this_stack": {"electron_barrier_ev": 1.799, "hole_barrier_ev": 2.955, "r2scan_gap_at_one_k_point_ev": 1.036}, "mean_of_all_stacks": {"electron_barrier_ev": 2.049, "hole_barrier_ev": 2.704, "percent_with_a_gap": 90.0}, "partly_crystallised": false, "strongest_bragg_peak_of_the_cations": 0.267, "mean_atom_of_the_channel_faces": {"bonds_to_insulator_anions": 2.062, "bonds_to_insulator_cations": 0.0, "bonds_along_the_face": 0.0, "share_with_under_four_bonds": 0.0}, "largest_force_left_ev_angstrom": 0.17, "quench_ps": 13.8, "structure_from_learned_potential": {"lattice_angstrom": [[10.99, 0.0, 0.0], [0.0, 10.99, 0.0], [0.0, 0.0, 31.291]], "sites_fractional": [["Si", 0.9832, 0.9821, 0.4337], ["Si", 0.2759, 0.278, 0.445], ["Si", 0.9755, 0.4652, 0.441], ["Si", 0.2737, 0.778, 0.4419], ["Si", 0.4785, 0.9848, 0.4431], ["Si", 0.7605, 0.2744, 0.4355], ["Si", 0.4871, 0.4822, 0.4441], ["Si", 0.7831, 0.7659, 0.4434], ["Ge", 0.1253, 0.3669, 0.3985], ["Si", 0.3782, 0.1307, 0.3992], ["Ge", 0.1308, 0.8727, 0.3943], ["Si", 0.3823, 0.6304, 0.4009], ["Ge", 0.6182, 0.3804, 0.3941], ["Si", 0.8719, 0.1277, 0.3953], ["Ge", 0.6261, 0.8699, 0.4018], ["Si", 0.8832, 0.6238, 0.3979], ["Si", 0.0003, 0.2472, 0.3515], ["Ge", 0.2538, 0.0069, 0.3518], ["Si", 0.0021, 0.7477, 0.3514], ["Ge", 0.2516, 0.5049, 0.3543], ["Si", 0.499, 0.2486, 0.3515], ["Ge", 0.746, 0.9993, 0.3525], ["Si", 0.502, 0.7486, 0.3536], ["Ge", 0.752, 0.5049, 0.3516], ["Si", 0.1236, 0.1264, 0.3073], ["Si", 0.3764, 0.3736, 0.3073], ["Si", 0.1236, 0.6264, 0.3073], ["Si", 0.3764, 0.8736, 0.3073], ["Si", 0.6236, 0.1264, 0.3073], ["Si", 0.8764, 0.3736, 0.3073], ["Si", 0.6236, 0.6264, 0.3073], ["Si", 0.8764, 0.8736, 0.3073], ["Si", 0.9986, 0.0014, 0.2644], ["Si", 0.2514, 0.2486, 0.2644], ["Si", 0.9986, 0.5014, 0.2644], ["Si", 0.2514, 0.7486, 0.2644], ["Si", 0.4986, 0.0014, 0.2644], ["Si", 0.7514, 0.2486, 0.2644], ["Si", 0.4986, 0.5014, 0.2644], ["Si", 0.7514, 0.7486, 0.2644], ["Ge", 0.1236, 0.3736, 0.2205], ["Si", 0.3764, 0.1264, 0.2205], ["Ge", 0.1236, 0.8736, 0.2205], ["Si", 0.3764, 0.6264, 0.2205], ["Ge", 0.6236, 0.3736, 0.2205], ["Si", 0.8764, 0.1264, 0.2205], ["Ge", 0.6236, 0.8736, 0.2205], ["Si", 0.8764, 0.6264, 0.2205], ["Si", 0.9986, 0.2486, 0.1756], ["Ge", 0.2514, 0.0014, 0.1756], ["Si", 0.9986, 0.7486, 0.1756], ["Ge", 0.2514, 0.5014, 0.1756], ["Si", 0.4986, 0.2486, 0.1756], ["Ge", 0.7514, 0.0014, 0.1756], ["Si", 0.4986, 0.7486, 0.1756], ["Ge", 0.7514, 0.5014, 0.1756], ["Si", 0.1236, 0.1264, 0.1317], ["Si", 0.3764, 0.3736, 0.1317], ["Si", 0.1236, 0.6264, 0.1317], ["Si", 0.3764, 0.8736, 0.1317], ["Si", 0.6236, 0.1264, 0.1317], ["Si", 0.8764, 0.3736, 0.1317], ["Si", 0.6236, 0.6264, 0.1317], ["Si", 0.8764, 0.8736, 0.1317], ["Si", 0.9991, 0.0012, 0.0889], ["Si", 0.2514, 0.2483, 0.0878], ["Si", 0.9996, 0.4991, 0.0864], ["Si", 0.2557, 0.7477, 0.0906], ["Si", 0.4954, 0.0006, 0.0874], ["Si", 0.7542, 0.2474, 0.0871], ["Si", 0.5057, 0.4897, 0.0888], ["Si", 0.7522, 0.7469, 0.0886], ["Ge", 0.1225, 0.3669, 0.0405], ["Si", 0.388, 0.1427, 0.044], ["Ge", 0.1348, 0.879, 0.0485], ["Si", 0.3806, 0.6171, 0.0496], ["Ge", 0.6255, 0.3636, 0.0401], ["Si", 0.8822, 0.1261, 0.0426], ["Ge", 0.619, 0.8612, 0.0443], ["Si", 0.8808, 0.6329, 0.0432], ["Si", 0.0177, 0.2231, 0.9946], ["Ge", 0.2429, 0.0236, 0.0021], ["Si", 0.0318, 0.7425, 0.0049], ["Ge", 0.2464, 0.5192, 0.0004], ["Si", 0.5819, 0.2327, 0.9805], ["Ge", 0.7447, 0.0007, 0.0009], ["Si", 0.5101, 0.7068, 0.0017], ["Ge", 0.7423, 0.517, 0.9978], ["La", 0.3756, 0.9059, 0.8286], ["O", 0.9602, 0.7772, 0.634], ["O", 0.8323, 0.1733, 0.7566], ["O", 0.0315, 0.3086, 0.7623], ["O", 0.9556, 0.8639, 0.5542], ["La", 0.5563, 0.4008, 0.7849], ["O", 0.9854, 0.2181, 0.5558], ["La", 0.1091, 0.421, 0.9123], ["O", 0.7091, 0.0091, 0.6965], ["O", 0.4342, 0.0468, 0.6623], ["La", 0.9883, 0.4893, 0.727], ["Hf", 0.7231, 0.2097, 0.7057], ["O", 0.927, 0.4071, 0.6034], ["O", 0.4579, 0.2428, 0.9544], ["O", 0.0402, 0.0402, 0.477], ["O", 0.5717, 0.4731, 0.6], ["Hf", 0.2176, 0.6131, 0.6203], ["O", 0.7676, 0.7146, 0.4918], ["O", 0.4353, 0.9368, 0.7496], ["O", 0.2293, 0.2389, 0.4929], ["O", 0.0215, 0.1463, 0.8276], ["O", 0.6249, 0.8008, 0.8985], ["O", 0.6892, 0.1764, 0.6403], ["O", 0.2069, 0.2478, 0.8849], ["O", 0.9247, 0.3849, 0.8683], ["O", 0.0759, 0.6037, 0.5743], ["O", 0.3671, 0.8895, 0.4577], ["La", 0.2477, 0.8744, 0.7082], ["La", 0.2013, 0.2927, 0.8062], ["Hf", 0.7627, 0.3532, 0.902], ["O", 0.9604, 0.6638, 0.7851], ["O", 0.842, 0.4454, 0.7913], ["O", 0.4595, 0.5221, 0.7344], ["Hf", 0.9273, 0.588, 0.6198], ["O", 0.1861, 0.2946, 0.682], ["O", 0.0271, 0.4982, 0.4888], ["Hf", 0.601, 0.0153, 0.6383], ["O", 0.7939, 0.6258, 0.8589], ["O", 0.8038, 0.6276, 0.5746], ["La", 0.0154, 0.7071, 0.5088], ["O", 0.5893, 0.1374, 0.7519], ["Hf", 0.6394, 0.1428, 0.53], ["O", 0.8867, 0.2539, 0.6756], ["La", 0.0759, 0.0723, 0.8962], ["O", 0.3748, 0.3866, 0.454], ["Hf", 0.3165, 0.4276, 0.7027], ["O", 0.894, 0.8691, 0.4515], ["O", 0.1547, 0.0317, 0.651], ["La", 0.701, 0.4685, 0.5374], ["La", 0.0326, 0.1388, 0.7127], ["O", 0.5563, 0.5156, 0.4878], ["La", 0.5966, 0.5505, 0.6746], ["O", 0.1296, 0.6375, 0.9879], ["La", 0.5305, 0.6146, 0.8933], ["O", 0.0391, 0.9195, 0.7259], ["O", 0.9741, 0.2755, 0.9487], ["La", 0.0181, 0.8733, 0.8008], ["O", 0.902, 0.9063, 0.8683], ["O", 0.6888, 0.235, 0.4779], ["O", 0.3564, 0.5637, 0.6589], ["O", 0.4295, 0.746, 0.9601], ["Hf", 0.971, 0.0472, 0.5355], ["O", 0.7895, 0.0302, 0.5269], ["O", 0.3544, 0.1218, 0.8114], ["O", 0.3821, 0.3981, 0.8289], ["La", 0.5093, 0.943, 0.9433], ["Hf", 0.6257, 0.9362, 0.7505], ["O", 0.1466, 0.9952, 0.5589], ["Hf", 0.4274, 0.3638, 0.5935], ["O", 0.9294, 0.0494, 0.6103], ["O", 0.6192, 0.6224, 0.9806], ["O", 0.2804, 0.2148, 0.5918], ["O", 0.7605, 0.214, 0.8529], ["O", 0.4881, 0.2474, 0.5483], ["La", 0.1089, 0.3832, 0.5483], ["O", 0.7003, 0.2543, 0.95], ["O", 0.2331, 0.7997, 0.7799], ["La", 0.4277, 0.2483, 0.8826], ["O", 0.6045, 0.4048, 0.8805], ["Hf", 0.8624, 0.2306, 0.6093], ["O", 0.0033, 0.8178, 0.9615], ["O", 0.8586, 0.3776, 0.4535], ["O", 0.5382, 0.5986, 0.8165], ["O", 0.248, 0.0864, 0.7227], ["La", 0.7142, 0.6925, 0.7945], ["Hf", 0.4058, 0.1226, 0.7518], ["La", 0.715, 0.9986, 0.8587], ["O", 0.6814, 0.8503, 0.6325], ["O", 0.1735, 0.9161, 0.865], ["O", 0.0892, 0.5573, 0.6593], ["O", 0.4156, 0.3144, 0.6553], ["Hf", 0.8897, 0.2658, 0.8075], ["O", 0.8269, 0.5941, 0.6758], ["Hf", 0.2863, 0.1651, 0.6532], ["O", 0.6012, 0.0906, 0.9957], ["La", 0.8376, 0.753, 0.9175], ["O", 0.118, 0.118, 0.9803], ["O", 0.6602, 0.3778, 0.7136], ["La", 0.3067, 0.5983, 0.8012], ["La", 0.3229, 0.0882, 0.5333], ["O", 0.7524, 0.9599, 0.9462], ["O", 0.5917, 0.8841, 0.812], ["O", 0.0301, 0.6368, 0.8906], ["La", 0.8362, 0.8271, 0.6894], ["O", 0.2045, 0.729, 0.4836], ["O", 0.3766, 0.3017, 0.747], ["La", 0.2046, 0.7569, 0.9195], ["O", 0.2874, 0.4744, 0.5797], ["O", 0.8011, 0.8931, 0.7749], ["Hf", 0.0716, 0.9125, 0.6106], ["O", 0.214, 0.7936, 0.6281], ["O", 0.5046, 0.0437, 0.8813], ["Hf", 0.9541, 0.553, 0.8373], ["O", 0.3496, 0.7122, 0.8678], ["O", 0.7953, 0.4996, 0.9438], ["O", 0.7374, 0.2682, 0.5637], ["O", 0.1984, 0.4995, 0.7442], ["O", 0.6427, 0.7664, 0.7245], ["O", 0.5822, 0.0111, 0.5749], ["O", 0.2805, 0.9591, 0.951], ["La", 0.7396, 0.8364, 0.5605], ["O", 0.1319, 0.4819, 0.8348], ["O", 0.2856, 0.5082, 0.945], ["O", 0.5159, 0.0439, 0.4892]]}, "structure_after_r2scan": {"lattice_angstrom": [[10.99, 0.0, 0.0], [0.0, 10.99, 0.0], [0.0, 0.0, 31.291]], "sites_fractional": [["Si", 0.9803, 0.9886, 0.4322], ["Si", 0.2727, 0.2822, 0.4438], ["Si", 0.9708, 0.4693, 0.44], ["Si", 0.2677, 0.7825, 0.4409], ["Si", 0.4727, 0.9894, 0.4431], ["Si", 0.7575, 0.2756, 0.4337], ["Si", 0.4844, 0.4861, 0.4422], ["Si", 0.7798, 0.7732, 0.4421], ["Ge", 0.1217, 0.3709, 0.398], ["Si", 0.3755, 0.1341, 0.399], ["Ge", 0.1277, 0.8781, 0.3933], ["Si", 0.3792, 0.6348, 0.4006], ["Ge", 0.6156, 0.3824, 0.3929], ["Si", 0.8696, 0.1311, 0.3936], ["Ge", 0.6215, 0.875, 0.4019], ["Si", 0.8793, 0.6285, 0.3977], ["Si", 0.0007, 0.2485, 0.3507], ["Ge", 0.2551, 0.0086, 0.351], ["Si", 0.0016, 0.7486, 0.351], ["Ge", 0.252, 0.506, 0.3539], ["Si", 0.498, 0.2485, 0.3508], ["Ge", 0.7453, 0.9993, 0.3518], ["Si", 0.5012, 0.7499, 0.3531], ["Ge", 0.7525, 0.5057, 0.351], ["Si", 0.1236, 0.1264, 0.3073], ["Si", 0.3764, 0.3736, 0.3073], ["Si", 0.1236, 0.6264, 0.3073], ["Si", 0.3764, 0.8736, 0.3073], ["Si", 0.6236, 0.1264, 0.3073], ["Si", 0.8764, 0.3736, 0.3073], ["Si", 0.6236, 0.6264, 0.3073], ["Si", 0.8764, 0.8736, 0.3073], ["Si", 0.9986, 0.0014, 0.2644], ["Si", 0.2514, 0.2486, 0.2644], ["Si", 0.9986, 0.5014, 0.2644], ["Si", 0.2514, 0.7486, 0.2644], ["Si", 0.4986, 0.0014, 0.2644], ["Si", 0.7514, 0.2486, 0.2644], ["Si", 0.4986, 0.5014, 0.2644], ["Si", 0.7514, 0.7486, 0.2644], ["Ge", 0.1236, 0.3736, 0.2205], ["Si", 0.3764, 0.1264, 0.2205], ["Ge", 0.1236, 0.8736, 0.2205], ["Si", 0.3764, 0.6264, 0.2205], ["Ge", 0.6236, 0.3736, 0.2205], ["Si", 0.8764, 0.1264, 0.2205], ["Ge", 0.6236, 0.8736, 0.2205], ["Si", 0.8764, 0.6264, 0.2205], ["Si", 0.9986, 0.2486, 0.1756], ["Ge", 0.2514, 0.0014, 0.1756], ["Si", 0.9986, 0.7486, 0.1756], ["Ge", 0.2514, 0.5014, 0.1756], ["Si", 0.4986, 0.2486, 0.1756], ["Ge", 0.7514, 0.0014, 0.1756], ["Si", 0.4986, 0.7486, 0.1756], ["Ge", 0.7514, 0.5014, 0.1756], ["Si", 0.1236, 0.1264, 0.1317], ["Si", 0.3764, 0.3736, 0.1317], ["Si", 0.1236, 0.6264, 0.1317], ["Si", 0.3764, 0.8736, 0.1317], ["Si", 0.6236, 0.1264, 0.1317], ["Si", 0.8764, 0.3736, 0.1317], ["Si", 0.6236, 0.6264, 0.1317], ["Si", 0.8764, 0.8736, 0.1317], ["Si", 0.9993, 0.0012, 0.0893], ["Si", 0.252, 0.247, 0.0883], ["Si", 1.0, 0.5005, 0.0869], ["Si", 0.2557, 0.7477, 0.0907], ["Si", 0.4947, 0.0023, 0.0877], ["Si", 0.7516, 0.2478, 0.0861], ["Si", 0.5046, 0.49, 0.0876], ["Si", 0.7516, 0.7483, 0.0886], ["Ge", 0.1275, 0.3733, 0.0418], ["Si", 0.3918, 0.1461, 0.0442], ["Ge", 0.1312, 0.8754, 0.049], ["Si", 0.3843, 0.6236, 0.0485], ["Ge", 0.6219, 0.3629, 0.0378], ["Si", 0.884, 0.1271, 0.0427], ["Ge", 0.6224, 0.8676, 0.0438], ["Si", 0.881, 0.6343, 0.0438], ["Si", 0.0224, 0.2306, 0.9976], ["Ge", 0.2383, 0.0246, 0.0067], ["Si", 0.0276, 0.7429, 0.0044], ["Ge", 0.2478, 0.5265, 0.0004], ["Si", 0.5965, 0.2409, 0.9749], ["Ge", 0.7533, 0.9988, 0.9988], ["Si", 0.5158, 0.7164, 0.001], ["Ge", 0.7432, 0.5197, 0.9991], ["La", 0.3826, 0.9128, 0.829], ["O", 0.9517, 0.7864, 0.632], ["O", 0.8248, 0.1785, 0.7537], ["O", 0.0404, 0.2711, 0.7629], ["O", 0.9554, 0.8751, 0.5532], ["La", 0.5586, 0.4195, 0.7869], ["O", 0.9835, 0.2272, 0.5555], ["La", 0.1068, 0.4308, 0.9124], ["O", 0.7113, 0.0153, 0.6939], ["O", 0.431, 0.0572, 0.6625], ["La", 0.9867, 0.4477, 0.7168], ["Hf", 0.7158, 0.2228, 0.7045], ["O", 0.9231, 0.4166, 0.6026], ["O", 0.4662, 0.2261, 0.9517], ["O", 0.0332, 0.0507, 0.4754], ["O", 0.5667, 0.4866, 0.6007], ["Hf", 0.2145, 0.6211, 0.62], ["O", 0.7646, 0.7256, 0.4911], ["O", 0.4365, 0.9423, 0.7499], ["O", 0.2268, 0.2457, 0.4922], ["O", 0.9792, 0.1137, 0.8353], ["O", 0.6321, 0.7743, 0.8869], ["O", 0.6868, 0.1864, 0.6394], ["O", 0.212, 0.2536, 0.8835], ["O", 0.9326, 0.369, 0.8656], ["O", 0.0743, 0.611, 0.5733], ["O", 0.3623, 0.8928, 0.4566], ["La", 0.247, 0.8804, 0.7079], ["La", 0.2081, 0.3031, 0.8041], ["Hf", 0.7583, 0.3869, 0.8933], ["O", 0.9422, 0.6853, 0.7933], ["O", 0.8786, 0.437, 0.7853], ["O", 0.448, 0.5329, 0.7356], ["Hf", 0.9238, 0.599, 0.6184], ["O", 0.1751, 0.3044, 0.6812], ["O", 0.021, 0.5011, 0.4882], ["Hf", 0.5972, 0.0225, 0.6386], ["O", 0.7867, 0.5666, 0.8616], ["O", 0.8064, 0.6378, 0.5711], ["La", 0.0064, 0.711, 0.5089], ["O", 0.5845, 0.1468, 0.746], ["Hf", 0.6364, 0.1515, 0.5299], ["O", 0.8857, 0.271, 0.6754], ["La", 0.0909, 0.0917, 0.9015], ["O", 0.373, 0.3898, 0.452], ["Hf", 0.314, 0.4345, 0.7031], ["O", 0.8912, 0.8758, 0.4493], ["O", 0.1549, 0.0382, 0.6501], ["La", 0.6936, 0.4793, 0.5383], ["La", 0.0217, 0.1252, 0.7086], ["O", 0.555, 0.5195, 0.4855], ["La", 0.5935, 0.5734, 0.6785], ["O", 0.1267, 0.6394, 0.9865], ["La", 0.5053, 0.6158, 0.8946], ["O", 0.0382, 0.9151, 0.723], ["O", 0.9894, 0.2777, 0.95], ["La", 0.0119, 0.8854, 0.803], ["O", 0.8578, 0.8611, 0.859], ["O", 0.6858, 0.2317, 0.4755], ["O", 0.3502, 0.5742, 0.66], ["O", 0.437, 0.7632, 0.96], ["Hf", 0.9709, 0.0571, 0.5344], ["O", 0.7881, 0.0409, 0.5292], ["O", 0.3591, 0.1284, 0.8115], ["O", 0.3816, 0.4103, 0.8274], ["La", 0.4852, 0.9751, 0.9506], ["Hf", 0.6312, 0.947, 0.7492], ["O", 0.1454, 0.0051, 0.5586], ["Hf", 0.4254, 0.3738, 0.5948], ["O", 0.9305, 0.0617, 0.6123], ["O", 0.6223, 0.6289, 0.9796], ["O", 0.2775, 0.2265, 0.5925], ["O", 0.7323, 0.2424, 0.8441], ["O", 0.4873, 0.2607, 0.5487], ["La", 0.1083, 0.3914, 0.548], ["O", 0.702, 0.2681, 0.9397], ["O", 0.2331, 0.809, 0.7796], ["La", 0.4362, 0.2539, 0.8799], ["O", 0.5843, 0.4178, 0.8796], ["Hf", 0.8596, 0.2412, 0.6083], ["O", 0.9931, 0.8158, 0.9609], ["O", 0.8551, 0.3793, 0.4513], ["O", 0.532, 0.6167, 0.8154], ["O", 0.244, 0.0939, 0.7224], ["La", 0.7138, 0.731, 0.8123], ["Hf", 0.4043, 0.127, 0.7507], ["La", 0.72, 0.0183, 0.8676], ["O", 0.6681, 0.8537, 0.6317], ["O", 0.1632, 0.9247, 0.867], ["O", 0.0845, 0.5644, 0.6579], ["O", 0.4103, 0.3232, 0.6564], ["Hf", 0.8884, 0.2554, 0.8071], ["O", 0.822, 0.5982, 0.6734], ["Hf", 0.2811, 0.1748, 0.6539], ["O", 0.6241, 0.1033, 0.993], ["La", 0.8274, 0.7305, 0.9188], ["O", 0.1176, 0.12, 0.9851], ["O", 0.6601, 0.3927, 0.7151], ["La", 0.3023, 0.6094, 0.7986], ["La", 0.3236, 0.0988, 0.5345], ["O", 0.7519, 0.9536, 0.9437], ["O", 0.602, 0.9263, 0.8133], ["O", 0.0228, 0.6314, 0.8911], ["La", 0.8355, 0.8204, 0.6935], ["O", 0.1954, 0.7344, 0.482], ["O", 0.3738, 0.307, 0.7465], ["La", 0.1902, 0.7658, 0.9178], ["O", 0.2864, 0.4831, 0.5798], ["O", 0.8049, 0.9021, 0.7676], ["Hf", 0.0678, 0.9208, 0.61], ["O", 0.2093, 0.8012, 0.6283], ["O", 0.4995, 0.041, 0.8845], ["Hf", 0.957, 0.5464, 0.833], ["O", 0.3353, 0.7203, 0.8666], ["O", 0.7988, 0.5032, 0.9454], ["O", 0.7355, 0.2787, 0.5623], ["O", 0.1873, 0.4922, 0.7444], ["O", 0.6376, 0.7713, 0.7261], ["O", 0.5756, 0.0236, 0.5751], ["O", 0.2681, 0.9671, 0.9525], ["La", 0.7384, 0.8467, 0.562], ["O", 0.1349, 0.4887, 0.8343], ["O", 0.2886, 0.5117, 0.9451], ["O", 0.5098, 0.0486, 0.4894]]}, "definitions": "The barrier for holes is the channel's valence edge less the insulator's, and that for electrons is the insulator's conduction edge less the channel's. By our own rule, the glass's valence edge passes over one filled level for every 20 anions, which in oxides usually puts it 0.2 to 0.7 eV under the highest, and with nitrogen can put it further. Its conduction edge passes over up to as many empty levels that are spread over fewer than ten atoms.", "run_times": ["r²SCAN and HSE06 on the channel's crystal in our DFT code (8 atoms): 120 s on 16 vCPUs (Intel Xeon).", "melt, quench and vibrations of the glass with PET-MAD, 6 runs (100 atoms): 1,805 to 3,463 s each on 4 vCPUs (AMD EPYC).", "r²SCAN relaxation of the glass in our DFT code, 6 runs (100 atoms): 272 to 474 s each on 16 vCPUs (AMD EPYC, Intel Xeon).", "levels of the glass in our DFT code, once with HSE06 and twice with dielectric-dependent PBE0, 6 runs (100 atoms): 453 to 999 s each on 16 vCPUs (AMD EPYC, Intel Xeon).", "melt and quench of the insulator on the channel with PET-MAD, 10 runs (212 atoms): 571 to 1,368 s each on 16 vCPUs (AMD EPYC, Intel Xeon).", "r²SCAN relaxation of the stack in our DFT code, 10 runs (212 atoms): 209 to 742 s each on 16 vCPUs (AMD EPYC, Intel Xeon)."]}